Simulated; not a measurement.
{"formula": "Ag2SeF6", "space_group": "P4_2/mnm", "property": "refractive index and optical absorption", "method": {"name": "r²SCAN by independent particles, moved to HSE06's gap, without excitons, local fields, phonons or spin–orbit coupling", "program": "dft", "known_error": "In our tests on 54 crystals with direct gaps over 1.2 eV, it missed the refractive index measured below the gap by 3% on average, while Abbe numbers were about a quarter too high, and absorption near the edge was often only half the measured."}, "notes": ["The onsets rest on HSE06's gap, which is too narrow in such halides, and leave out excitons, which lower a real edge and so take back part of that error. In our tests on five, that gap lay from 1.5 eV under the measured edge of absorption to 0.3 above it.", "Coordinates of k are in the reciprocal axes of the conventional cell.", "The remaining notes are on the crystal's structure and ground state.", "r²SCAN puts Cu's and Ag's filled d levels too high, so such a compound's gap is typically 1 to 2 eV too narrow, and can close."], "caution": "Some of these results are doubtful; see the notes after them.", "values": {"refractive_index_at_long_wavelengths": 1.77, "electronic_permittivity": 3.14, "refractive_index_at_589_nm": 1.82, "refractive_index_at_589_nm_by_polarisation": {"across c": 1.82, "along c": 1.83}, "birefringence_at_long_wavelengths": 0.012, "birefringence_at_589_nm": 0.009, "abbe_number": 21, "onset_of_direct_absorption_at_1_per_μm_eV": 4.53, "onset_above_band_gap_eV": 0.35, "onset_of_direct_absorption_at_10_per_μm_eV": 4.56, "direct_absorption_at_589_nm_per_μm": 0, "efficiency_of_an_ideal_solar_cell_0.5_μm_thick_by_direct_absorption_percent": 0.0}, "structure": {"cell": {"a": 5.258, "c": 10.411}, "sites": [["Ag", "4e", 0, 0, 0.3397], ["Se", "2a", 0, 0, 0], ["F", "4f", 0.2612, 0.2612, 0], ["F", "8j", 0.3211, 0.3211, 0.3626]], "relaxed_in": "r²SCAN", "starting_structure": "a calculated one from the Open Quantum Materials Database"}, "ground_state": {"method": "r²SCAN", "program": "dft", "energy_above_hull_meV_per_atom": 63, "magnetic_order": "none"}, "notes_on_the_results": {"notes": ["Every transition is moved up by 1.19 eV, which makes the least direct gap 4.53 eV, as in HSE06. The band gap in HSE06 is 4.18 eV, and without phonons nothing is absorbed between the two.", "The transition across r²SCAN's least direct gap, at a point near k = (0.29, 0.28, 0), is weak: its Kane energy 2|p|²/m is 0.36 eV, as a mean over polarisations (0.54 across c and 0.00 along c). The first transition at that point whose mean Kane energy is 1 eV or more lies 0.53 eV higher. But absorption is strong just above that gap, so the transition across the least direct gap doesn't describe the edge.", "The polarisations' onsets lie close together: their spread, from where one reaches 1 per μm to where all do, is 0.04 eV.", "Up to 12 eV, the mean ε₂, smoothed by 0.1 eV, has peaks of 4.6 at 5.7 eV, 2.4 at 7.2 eV and 3.9 at 10.2 eV.", "Spin–orbit coupling, which is left out, narrows the band gap by 0.06 eV, and may move the onsets by as much."]}, "run_times": {"this_property": ["HSE06 single point with band energies (18 atoms, 18 k-points, bands at 6 k-points): 18 s on 16 vCPUs (AMD EPYC).", "r²SCAN single point with independent-particle optics (18 atoms, 64 k-points, 156 bands, k·p interpolation between the k-points): 78 s on 4 vCPUs (AMD EPYC).", "r²SCAN single point with independent-particle optics (18 atoms, 64 k-points, 1 k-point for the optics, 30 empty bands): 23 s on 4 vCPUs (AMD EPYC).", "Together these used 12 vCPU-minutes."]}}